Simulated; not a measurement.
{"material": "amorphous Sc₀.₈Si₀.₂O₁.₆ on Ge", "family": "amorphous insulators on silicon, germanium and other cubic channels", "design": {"channel": "Ge", "host": "Sc", "guest": "Si", "share": 0.2, "nitrogen": 0}, "what": "one cell of amorphous Sc₀.₈Si₀.₂O₁.₆", "formula": "Sc32O64Si8", "method": "Quenched from the melt with the learned potential PET-MAD, which also gave the vibrations, and relaxed with its cell in r²SCAN (our DFT code). The gap with vibrations is from one snapshot, so its difference from the gap at rest is noisy. A gap is at Γ. It passes over one filled level for every 20 anions, and up to as many empty ones that are spread over fewer than ten atoms. Our DFT code is version 0.2.0, and VASP is version 6.6.1, in our patched build r10. PET-MAD gives forces in two ways, as the gradient of its energy and by a quicker direct prediction, which needn't agree with it. This cell was quenched with the gradient, and the glasses in the method's own check against measurements with the direct forces. The optical permittivity is from r²SCAN in VASP.", "check_against_measurements": {"summary": "This method failed its check, against internal photoemission from one group on 12 channels and photoemission from seven groups on silicon. Between channels, a change in the insulator's conduction edge over the channel's valence edge was 0.68 eV off (root mean square), where 0.5 was allowed and predicting no change gives 0.70. A change of insulator was 0.69 eV off for electrons, against 0.64, and 0.87 for holes, against 0.92. Without silica, both were about twice as far off as predicting no change. Against internal photoemission, the conduction edges of insulators other than silica lay 0.5 eV too low on silicon, on average, and 0.5 eV too high on germanium. Barriers for holes were 0.7 eV too high on average, and Al₂O₃'s and HfO₂'s on silicon 0.9 to 2.3 eV too high. Nine of the alloy channels weren't compared, SiGe among them. The channel's gap, which the barrier for electrons subtracts, is unchecked, as are the density, the permittivity and the bonds.", "properties": {}}, "caveats": ["By our own rule, a cell is partly crystallised if its cations' strongest Bragg peak is over half a perfect crystal's. Glassy ones have 0.15 to 0.4 of it, and some lie between.", "The hybrid's gaps of these glasses can miss those of real films by about 2 eV either way. Silica's is 9.9 eV against a measured 8.9 (Afanas'ev and Stesmans, 2000)."], "quench_ps": 14.7, "partly_crystallised": false, "density_g_cm3": 3.535, "optical_permittivity_zz": 3.837, "gap_ev": {"r2scan": 4.508, "hse06": 5.791, "dielectric_dependent_pbe0": 6.674, "dielectric_dependent_pbe0_with_vibrations": 6.433}, "cations": {"Sc": {"anions_around": 6.031, "median_bond_angstrom": 2.102}, "Si": {"anions_around": 4.0, "median_bond_angstrom": 1.63}}, "largest_force_left_ev_angstrom": 0.034, "structure_from_learned_potential": {"lattice_angstrom": [[10.82, 0.0, 0.0], [0.0, 10.82, 0.0], [0.0, 0.0, 10.82]], "sites_fractional": [["O", 0.1574, 0.8608, 0.2178], ["O", 0.1646, 0.4841, 0.8798], ["O", 0.6442, 0.451, 0.4532], ["O", 0.2557, 0.1243, 0.3412], ["O", 0.0248, 0.6819, 0.7268], ["O", 0.4098, 0.9606, 0.2423], ["Si", 0.6472, 0.7907, 0.6218], ["Si", 0.0331, 0.8411, 0.1364], ["Sc", 0.8811, 0.7419, 0.8408], ["O", 0.2703, 0.9531, 0.9817], ["Sc", 0.008, 0.2469, 0.5733], ["O", 0.5137, 0.7874, 0.6884], ["O", 0.6569, 0.9672, 0.8917], ["Sc", 0.1524, 0.3995, 0.0663], ["Sc", 0.9919, 0.489, 0.7801], ["O", 0.302, 0.915, 0.4619], ["Sc", 0.6041, 0.6276, 0.058], ["Si", 0.4891, 0.1573, 0.7532], ["O", 0.5134, 0.5463, 0.9098], ["O", 0.8899, 0.606, 0.4528], ["Sc", 0.7276, 0.3089, 0.348], ["Sc", 0.8474, 0.0391, 0.2162], ["Sc", 0.9794, 0.4575, 0.3512], ["O", 0.6873, 0.9762, 0.1192], ["O", 0.1725, 0.9491, 0.7514], ["O", 0.7538, 0.7586, 0.9927], ["Sc", 0.2251, 0.4369, 0.5049], ["O", 0.9704, 0.9718, 0.0942], ["O", 0.4899, 0.5477, 0.1753], ["O", 0.6192, 0.297, 0.9841], ["Sc", 0.7495, 0.5407, 0.5861], ["O", 0.395, 0.504, 0.424], ["O", 0.6494, 0.1319, 0.414], ["O", 0.8349, 0.4291, 0.2276], ["Si", 0.1324, 0.195, 0.2901], ["O", 0.2918, 0.4169, 0.1891], ["Sc", 0.5894, 0.12, 0.0148], ["O", 0.7817, 0.9334, 0.3674], ["O", 0.9731, 0.345, 0.9951], ["Sc", 0.0189, 0.9561, 0.6386], ["O", 0.9238, 0.9229, 0.8079], ["O", 0.3104, 0.7371, 0.8258], ["O", 0.4206, 0.2434, 0.4755], ["Sc", 0.1339, 0.9531, 0.3848], ["Sc", 0.2702, 0.3612, 0.7794], ["Sc", 0.1725, 0.6631, 0.9223], ["Sc", 0.2864, 0.1449, 0.0211], ["O", 0.6357, 0.1677, 0.7384], ["O", 0.5405, 0.9192, 0.4322], ["O", 0.7375, 0.5013, 0.0081], ["Sc", 0.3458, 0.837, 0.1119], ["O", 0.0594, 0.471, 0.5953], ["Sc", 0.0477, 0.6589, 0.542], ["Sc", 0.5513, 0.5878, 0.3462], ["O", 0.0616, 0.7945, 0.9954], ["O", 0.8775, 0.3311, 0.4605], ["O", 0.025, 0.8403, 0.4901], ["O", 0.4475, 0.3008, 0.7359], ["O", 0.0177, 0.0957, 0.3049], ["O", 0.3103, 0.3165, 0.9635], ["O", 0.2676, 0.6697, 0.0853], ["O", 0.5549, 0.3163, 0.2593], ["Sc", 0.3468, 0.9187, 0.7974], ["Sc", 0.4412, 0.6228, 0.7549], ["O", 0.0526, 0.5164, 0.176], ["O", 0.4413, 0.1683, 0.1212], ["O", 0.1525, 0.2219, 0.1447], ["Si", 0.9829, 0.2338, 0.8935], ["O", 0.1519, 0.5798, 0.402], ["Sc", 0.6456, 0.4311, 0.8414], ["Si", 0.4122, 0.8777, 0.3674], ["O", 0.9013, 0.1036, 0.6378], ["Si", 0.661, 0.8756, 0.0102], ["O", 0.4429, 0.0999, 0.8879], ["O", 0.1102, 0.0766, 0.5322], ["O", 0.4135, 0.0571, 0.6681], ["O", 0.4088, 0.7357, 0.3165], ["Sc", 0.7955, 0.3284, 0.067], ["O", 0.3296, 0.498, 0.6617], ["O", 0.7551, 0.7214, 0.7009], ["Sc", 0.4681, 0.1642, 0.3134], ["O", 0.9551, 0.5987, 0.9361], ["Sc", 0.7789, 0.0571, 0.7662], ["O", 0.5827, 0.5142, 0.677], ["O", 0.8085, 0.4647, 0.7448], ["O", 0.1115, 0.3166, 0.3799], ["O", 0.6998, 0.6587, 0.2359], ["O", 0.2118, 0.2768, 0.6202], ["Sc", 0.4862, 0.4005, 0.5554], ["Sc", 0.4541, 0.3721, 0.108], ["Sc", 0.8061, 0.7433, 0.3532], ["Sc", 0.0782, 0.9658, 0.9135], ["O", 0.6983, 0.9366, 0.5966], ["Sc", 0.2827, 0.5832, 0.2575], ["O", 0.6577, 0.7089, 0.491], ["O", 0.525, 0.8091, 0.0349], ["O", 0.0103, 0.2983, 0.7616], ["O", 0.9332, 0.7548, 0.208], ["Si", 0.6707, 0.9902, 0.453], ["Sc", 0.8871, 0.5863, 0.1072], ["O", 0.7726, 0.1968, 0.1903], ["Sc", 0.291, 0.1255, 0.5414], ["O", 0.8487, 0.1688, 0.9084], ["O", 0.1049, 0.1487, 0.9179]]}, "structure_after_r2scan": {"lattice_angstrom": [[10.633, -0.108, 0.028], [-0.108, 11.137, -0.104], [0.028, -0.104, 10.662]], "sites_fractional": [["O", 0.1559, 0.8734, 0.2064], ["O", 0.1651, 0.4804, 0.8837], ["O", 0.6512, 0.4542, 0.4551], ["O", 0.2575, 0.1232, 0.3414], ["O", 0.0271, 0.6756, 0.7287], ["O", 0.4093, 0.9521, 0.2422], ["Si", 0.6488, 0.7927, 0.6223], ["Si", 0.0285, 0.8445, 0.1277], ["Sc", 0.8866, 0.7418, 0.8456], ["O", 0.2725, 0.9591, 0.9716], ["Sc", 0.0044, 0.2394, 0.5728], ["O", 0.5117, 0.79, 0.6878], ["O", 0.6472, 0.9661, 0.8891], ["Sc", 0.1518, 0.3943, 0.0688], ["Sc", 0.9915, 0.4871, 0.7798], ["O", 0.297, 0.91, 0.4608], ["Sc", 0.6043, 0.6327, 0.0609], ["Si", 0.4935, 0.162, 0.7528], ["O", 0.5094, 0.5523, 0.9112], ["O", 0.8931, 0.6054, 0.4529], ["Sc", 0.7268, 0.3074, 0.3497], ["Sc", 0.8412, 0.0446, 0.2149], ["Sc", 0.9806, 0.4528, 0.3596], ["O", 0.6817, 0.9764, 0.1187], ["O", 0.1706, 0.9443, 0.7419], ["O", 0.7498, 0.7654, 0.9893], ["Sc", 0.2267, 0.4373, 0.5067], ["O", 0.9608, 0.9685, 0.091], ["O", 0.4929, 0.5457, 0.1803], ["O", 0.6162, 0.3027, 0.9839], ["Sc", 0.7506, 0.5505, 0.591], ["O", 0.4005, 0.5024, 0.4278], ["O", 0.656, 0.1239, 0.4104], ["O", 0.8306, 0.4239, 0.2339], ["Si", 0.1343, 0.1937, 0.2898], ["O", 0.2913, 0.4195, 0.1917], ["Sc", 0.5997, 0.125, 0.0183], ["O", 0.7856, 0.9312, 0.3639], ["O", 0.9708, 0.3395, 0.9965], ["Sc", 0.013, 0.9538, 0.6314], ["O", 0.921, 0.9195, 0.8024], ["O", 0.3059, 0.7383, 0.8263], ["O", 0.4253, 0.2424, 0.4793], ["Sc", 0.1343, 0.9552, 0.3796], ["Sc", 0.2763, 0.3625, 0.7839], ["Sc", 0.1675, 0.658, 0.9257], ["Sc", 0.2918, 0.1463, 0.015], ["O", 0.6412, 0.1639, 0.7294], ["O", 0.5405, 0.918, 0.4364], ["O", 0.7353, 0.5053, 0.0121], ["Sc", 0.3383, 0.8429, 0.1042], ["O", 0.0567, 0.4734, 0.5915], ["Sc", 0.0544, 0.6596, 0.5412], ["Sc", 0.5584, 0.59, 0.352], ["O", 0.0607, 0.801, 0.9837], ["O", 0.879, 0.3233, 0.4612], ["O", 0.019, 0.8357, 0.4815], ["O", 0.4581, 0.304, 0.7378], ["O", 0.015, 0.0986, 0.3035], ["O", 0.3136, 0.3167, 0.9663], ["O", 0.2628, 0.6747, 0.0901], ["O", 0.5519, 0.3133, 0.2678], ["Sc", 0.346, 0.9137, 0.788], ["Sc", 0.4396, 0.6267, 0.7557], ["O", 0.051, 0.5092, 0.181], ["O", 0.4432, 0.1658, 0.1245], ["O", 0.1567, 0.22, 0.1433], ["Si", 0.9771, 0.231, 0.8909], ["O", 0.1581, 0.5771, 0.4039], ["Sc", 0.6387, 0.4372, 0.8442], ["Si", 0.4121, 0.8728, 0.3684], ["O", 0.9001, 0.0988, 0.636], ["Si", 0.6542, 0.8772, 0.0073], ["O", 0.4502, 0.1126, 0.8908], ["O", 0.1086, 0.0743, 0.5298], ["O", 0.4097, 0.0636, 0.6701], ["O", 0.4137, 0.7321, 0.3254], ["Sc", 0.7907, 0.3339, 0.0682], ["O", 0.3306, 0.4948, 0.666], ["O", 0.7554, 0.7251, 0.7028], ["Sc", 0.4686, 0.1583, 0.3158], ["O", 0.9601, 0.5998, 0.9431], ["Sc", 0.7754, 0.0509, 0.7655], ["O", 0.581, 0.5218, 0.6775], ["O", 0.8051, 0.4736, 0.7489], ["O", 0.1154, 0.3135, 0.3806], ["O", 0.711, 0.6563, 0.2377], ["O", 0.2089, 0.2786, 0.6243], ["Sc", 0.4911, 0.4015, 0.5544], ["Sc", 0.4565, 0.3695, 0.1163], ["Sc", 0.8193, 0.7467, 0.3576], ["Sc", 0.0777, 0.9696, 0.9063], ["O", 0.704, 0.9336, 0.5967], ["Sc", 0.2893, 0.5844, 0.2567], ["O", 0.6605, 0.7116, 0.4901], ["O", 0.5196, 0.806, 0.034], ["O", 0.9953, 0.2997, 0.7597], ["O", 0.9398, 0.751, 0.2028], ["Si", 0.6742, 0.9871, 0.4522], ["Sc", 0.8881, 0.5818, 0.1168], ["O", 0.7604, 0.1956, 0.1786], ["Sc", 0.2887, 0.1317, 0.5456], ["O", 0.8433, 0.1613, 0.9108], ["O", 0.102, 0.1498, 0.9077]]}, "run_times": ["r²SCAN and HSE06 on the channel's crystal in our DFT code (8 atoms): 44 s on 16 vCPUs (Intel Xeon).", "melt and quench of the insulator on the channel with PET-MAD, 10 runs (234 atoms): 721 to 1,499 s each on 16 vCPUs (AMD EPYC, Intel Xeon).", "r²SCAN relaxation of the stack in our DFT code, 10 runs (234 atoms): 256 to 533 s each on 16 vCPUs (AMD EPYC, Intel Xeon).", "melt, quench and vibrations of the glass with PET-MAD, on its energy's gradient, 6 runs (104 atoms): 3,682 to 3,884 s each on 4 vCPUs (AMD EPYC).", "r²SCAN relaxation of the glass in our DFT code, 6 runs (104 atoms): 75 to 709 s each on 16 vCPUs (AMD EPYC, Intel Xeon).", "levels of the glass in our DFT code, once with HSE06 and twice with dielectric-dependent PBE0, 6 runs (104 atoms): 273 to 577 s each on 16 vCPUs (AMD EPYC, Intel Xeon)."]}